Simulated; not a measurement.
{"formula": "Sc8CoNi2", "space_group": "C2/m", "property": "surface energy and work function", "of": {"face": "(1 0 0)", "termination": "half a plane of Co, with Sc at 0.48 Å beneath it as cut"}, "method": {"name": "r²SCAN on a slab", "program": "dft", "known_error": "In our r²SCAN tests on four faces of Fe and Ni, work functions were 0.25 to 1.0 eV too low, and Fe's mean surface energy matched measurement; other magnets' are untested."}, "notes": ["The slab was started in the crystal's magnetic order, and no other was tried at the face.", "The surface stress is rough: in our test on one face of a metal, it went from 0.8 to 1.9 N/m with the mesh and the thickness.", "The moments are sizes, for each element's outermost atoms, however deep those lie. Each is within a sphere whose radius is about 0.4 of its atom's shortest bond, so a change in that bond at the face changes the value by that alone.", "The cut leaves half of one plane on each side, and a face that ends in a whole plane can have very different values.", "The cut breaks 31.1 Sc–Sc (3.05 to 3.44 Å) and 13.8 Sc–Co (2.69 to 2.79 Å) bonds per nm², for the two new faces together.", "The slab is bare and stoichiometric. A learned potential (PET-OMat) chose its cut and starting positions, from which r²SCAN relaxed it. A reconstruction may have been missed, and no other thickness was tried.", "The remaining notes are on the crystal's structure and ground state.", "r²SCAN puts the magnetic metals Cr, Fe and Co too low in energy beside many of their compounds, so one that has been made can seem unstable, most of all where that element is among its competing phases.", "r²SCAN can give a metal moments that are too large, or that the real one lacks, and can choose the wrong order."], "caution": "Some of these results are doubtful; see the notes after them.", "structure": {"cell": {"a": 15.629, "b": 4.671, "c": 6.19, "beta": 108.97}, "sites": [["Sc", "4i", 0.0968, 0, 0.4467], ["Sc", "4i", 0.1696, 0, 0.9714], ["Sc", "4i", 0.3036, 0, 0.6923], ["Sc", "4i", 0.4676, 0, 0.2068], ["Co", "2a", 0, 0, 0], ["Ni", "4i", 0.318, 0, 0.304]], "relaxed_in": "r²SCAN", "starting_structure": "a calculated one from the Alexandria database", "slab": {"atoms": 44, "thickness_A": 14.8, "surface_cell": {"a": 6.19, "b": 9.34, "gamma": 90.0}}}, "values": {"surface_energy_J_per_m2": 1.44, "work_function_eV": 2.8, "tensile_surface_stress_averaged_over_directions_N_per_m": 1.6, "outer_atoms_move_out_from_slab_middle_A": {"Co": -1.31}, "moment_within_spheres_of_topmost_atoms_μB": {"Co": 0.19}, "their_moment_within_spheres_in_the_crystal_μB": {"Co": 1.08}}, "ground_state": {"method": "r²SCAN", "program": "dft", "energy_above_hull_meV_per_atom": 3, "magnetic_order": "ferrimagnetic", "kind_of_order_is_decided_in_this_method": false}, "notes_on_the_results": {"notes": ["Relaxing forms new Sc–Co bonds of 2.70 Å in place of severed ones.", "It moves Co atoms by up to 1.5 Å, so the values are of a face that has rearranged, and may no longer end as it was cut.", "Another cut of this face gives 1.41 J/m², as the mean of its two sides.", "The remaining notes are on the crystal's structure and ground state.", "The magnetic order is undecided, since the lowest states are too close to rank with confidence."]}, "run_times": {"this_property": ["The learned potential PET-OMat, first guess at the structure, which DFT may not use (11 atoms): 12 s on 4 vCPUs (AMD EPYC).", "The learned potential PET-OMat, screening and relaxations of candidate slabs, 4 runs (at most 96 atoms): from 44 s (1 face) to 5.7 min (15 faces) on 16 vCPUs, summing to 8.0 min.", "r²SCAN relaxation in a fixed cell, 5 runs (spin-polarised, cell with vacuum): from 5.5 min (22 atoms, 48 k-points, 5 steps) to 32 min (44 atoms, 24 k-points, 11 steps) on 16 vCPUs (Intel Xeon), summing to 62 min.", "r²SCAN single point, 8 runs (spin-polarised): from 3.6 min (22 atoms, 576 k-points) to 34 min (44 atoms, 48 k-points, cell with vacuum) on 16 vCPUs, summing to 89 min.", "r²SCAN single point (11 atoms, 1,008 k-points, spin-polarised): 12 s on one H100 GPU.", "r²SCAN single point (11 atoms, 972 k-points, spin-polarised): 4.7 min on 4 vCPUs (AMD EPYC 9R45).", "Together these used 43 vCPU-hours and 12 s of an H100.", "These runs were for 5 cuts of its faces together."]}}